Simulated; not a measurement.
{"formula": "GaAl7N8", "space_group": "Cm", "property": "a calculation that gave no result", "of": {"calculation": "a search for hops in a learned potential", "settings": {"ion": "N", "by": "interstitial"}}, "method": {"name": "a search for hops in a learned potential, for the crystal as relaxed in r²SCAN", "program": "UPET 0.3.1, and the DFT code"}, "notes": ["The remaining notes are on the crystal's structure and ground state.", "The gap in r²SCAN is typically 20 to 30% too narrow, by our tests."], "structure": {"cell": {"a": 10.018, "b": 6.231, "c": 7.364, "beta": 132.88}, "sites": [["Ga", "2a", 0, 0, 0], ["Al", "2a", 0.0854, 0, 0.6667], ["Al", "2a", 0.5012, 0, 0.0005], ["Al", "2a", 0.5827, 0, 0.666], ["Al", "4b", 0.2511, 0.2502, 0.5007], ["Al", "4b", 0.3348, 0.2494, 0.1681], ["N", "2a", 0.3109, 0, 0.0007], ["N", "2a", 0.3929, 0, 0.6667], ["N", "2a", 0.8053, 0, 1], ["N", "2a", 0.8928, 0, 0.6602], ["N", "4b", 0.0613, 0.2506, 0.5007], ["N", "4b", 0.1471, 0.2547, 0.1709]], "relaxed_in": "r²SCAN", "starting_structure": "an ordered model of a disordered alloy, made by putting other elements into a structure from the Materials Project or the Crystallography Open Database and relaxing it with the learned potential PET-OMat"}, "ground_state": {"method": "r²SCAN", "program": "dft", "energy_above_hull_meV_per_atom": 3, "magnetic_order": "none"}, "notes_on_the_results": {"notes": ["No barrier is given for interstitial N, since the search in the learned potential failed to reach the saddle of a hop that may decide the barrier, and a second search, in PET-OMat, gave no sound path either. So DFT had no sound path to calculate. The search ran in the learned potential PET-MAD, in a supercell of 64 atoms that repeats every 9.6 Å, with the crystal's lattice held. The interstitial and its saddles were then relaxed again in a cell of 320 atoms (14.7 Å), whose energies are given. The potential has no notion of charge. The interstitial can rest in several forms. Form A is at (0.82, 0.50, 0.10), with 2 Al at 1.83 Å and 1 N at 1.33 Å. Form B, which is 0.01 eV higher, is at (0.75, 0.42, 0.95), with 2 Al at 1.83 Å and 1 N at 1.32 Å. Form C, which is 0.01 eV higher, is at (0.87, 0.43, 0.05), with 2 Al at 1.84 Å and 1 N at 1.32 Å. Form D, which is 0.03 eV higher, is at (0.99, 0.33, 0.45), with 2 Al at 1.83 Å and 1 N at 1.33 Å. Form E, which is 0.06 eV higher, is at (0.07, 0.25, 0.60), with 2 Al at 1.83 Å and 1 N at 1.33 Å. Form F, which is 0.04 eV higher, is at (0.38, 0.07, 0.72), with 2 Al at 1.83 Å and 1 N at 1.33 Å. Form G, which is 0.07 eV higher, is at (0.05, 0.25, 0.07), with 1 Al at 1.83 Å, 1 Ga at 1.88 Å and 1 N at 1.31 Å. Form H, which is 0.07 eV higher, is at (0.00, 0.17, 0.45), with 2 Al at 1.83 Å and 1 N at 1.32 Å. Energies are counted from the interstitial's lowest form. The interstitial's lowest hops are one from form B to form B, of 0.68 Å, with its saddle at 0.23 eV; one from form C to form C, of 0.65 Å, at 0.23 eV; one from form A to form C, of 0.68 Å in the ac plane, at 0.28 eV; one from form E to form H, of 0.68 Å in the ac plane, at 0.28 eV; one from form A to form B, of 0.68 Å in the ac plane, at 0.29 eV. Of 80 candidate hops, 31 were followed to a saddle. As the potential relaxes them, without DFT, the hops that it followed to a saddle cross the crystal in the ab plane at 1.86 eV, which is at best an upper limit. That figure doesn't count as a value. Halfway along, and roughly relaxed by the potential in the smaller cell, 5 hops whose saddles weren't reached lie at 0.06 eV, 0.18 eV, 0.23 eV, 0.24 eV and 0.25 eV. The search broke down there, so that is no result. 4 of their bands had their highest images at 11.21 eV, 4.80 eV, 12.72 eV and 2.21 eV when given up, which is no result either. The search was then repeated with PET-OMat as the potential. As the potential relaxes them, without DFT, the hops that it followed to a saddle cross the crystal along b at 1.99 eV, which is at best an upper limit. That figure doesn't count as a value. Halfway along, and roughly relaxed by the potential in the smaller cell, 2 hops whose saddles weren't reached lie at 0.04 eV and 0.22 eV. The search broke down there, so that is no result. One of their bands had its highest image at 13.50 eV when given up, which is no result either. Every barrier, place, length and energy here, but the perfect crystal's, comes from structures that the learned potential relaxed and DFT didn't. Fixed settings of the search for hops, unless a run says otherwise: BFGS relaxes the defect's forms to 0.015 eV/Å or for 150 steps, whichever comes first. A band starts with 5 to 9 images between its ends, and has springs of 1 eV/Å² and the improved tangent. FIRE moves it to 0.3 eV/Å or for 25 steps, and then, with its top image climbing and looser limits for the others, to 0.04 eV/Å or for 80 steps. A band that passes a resting place is split there. A top image that hasn't settled is then moved on its own, by BFGS. A hop is given up if its ends relax to other places, if over 0.12 eV/Å is left on its top image, or if an atom jumps over 2.2 Å between images. In a larger cell BFGS relaxes each form and saddle to 0.01 eV/Å or for 110 steps, with a saddle kept from moving along its band. Any band still running 120 minutes into the search is stopped, and so is any relaxation at 180 minutes. Within one search, any second potential only recalculates the energies, with no atom moved, and its figures aren't given here."]}, "run_times": {"this_calculation": ["The learned potential PET-MAD, relaxations and nudged elastic bands for an interstitial's hops (65 atoms, at least 31 paths, minima and saddles relaxed again with 321 atoms): 2.1 h on 16 vCPUs (AMD EPYC).", "The learned potential PET-OMat, relaxations and nudged elastic bands for an interstitial's hops (65 atoms, at least 37 paths, minima and saddles relaxed again with 321 atoms): 2.1 h on 16 vCPUs (AMD EPYC).", "Together these used 66 vCPU-hours."]}}